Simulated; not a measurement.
{"formula": "C30H24CoN8O10", "space_group": "P-1", "property": "band gap and magnetic moments under pressure", "method": {"name": "r²SCAN+rVV10, from cells of slightly less and more volume with the shape and atoms relaxed, at 0 K", "program": "dft", "known_error": "In our tests of r²SCAN on nine mostly stiff crystals without moments, the gap's dE/d ln V was on average 1.0 eV from the measured one and its dE/dP 7 meV per GPa, though a soft crystal's error per GPa can be many times that, and those tests say nothing of a magnet's slopes."}, "notes": ["Its molecules, chains or layers are only weakly bound to one another, so the modulus, and any slope per GPa, is rough.", "The remaining notes are on the crystal's structure and ground state.", "r²SCAN+rVV10 can choose the wrong magnetic order, or give one to a crystal that really has none."], "caution": "Some of these results are doubtful; see the notes after them.", "structure": {"cell": {"a": 8.642, "b": 9.522, "c": 9.723, "alpha": 95.85, "beta": 114.15, "gamma": 106.35}, "sites": [["Co", "1a", 0, 0, 0], ["C", "2i", 0.0013, 0.2828, 0.1453], ["C", "2i", 0.009, 0.3891, 0.2578], ["C", "2i", 0.036, 0.3572, 0.4008], ["C", "2i", 0.0468, 0.1203, 0.3062], ["C", "2i", 0.0623, 0.2227, 0.4272], ["C", "2i", 0.1639, 0.2546, 0.9073], ["C", "2i", 0.3402, 0.8665, 0.4962], ["C", "2i", 0.337, 0.3799, 0.948], ["C", "2i", 0.3544, 0.5249, 0.0103], ["C", "2i", 0.3792, 0.7542, 0.4337], ["C", "2i", 0.4072, 0.7873, 0.7284], ["C", "2i", 0.4357, 0.6532, 0.5221], ["C", "2i", 0.4473, 0.6719, 0.6731], ["C", "2i", 0.4652, 0.2011, 0.8616], ["C", "2i", 0.4833, 0.3545, 0.9368], ["O", "2i", 0.0167, 0.2641, 0.8171], ["O", "2i", 0.1824, 0.1521, 0.9815], ["O", "2i", 0.1968, 0.9607, 0.1538], ["O", "2i", 0.3128, 0.1226, 0.7495], ["O", "2i", 0.3959, 0.8348, 0.0847], ["N", "2i", 0.0164, 0.1488, 0.1666], ["N", "2i", 0.0399, 0.4547, 0.5228], ["N", "2i", 0.3549, 0.882, 0.6406], ["N", "2i", 0.4737, 0.5441, 0.4547], ["H", "2i", 0.0053, 0.5046, 0.7637], ["H", "2i", 0.0216, 0.6966, 0.9673], ["H", "2i", 0.0559, 0.0113, 0.3195], ["H", "2i", 0.091, 0.1972, 0.5393], ["H", "2i", 0.1313, 0.8671, 0.1773], ["H", "2i", 0.2826, 0.9331, 0.1219], ["H", "2i", 0.2429, 0.545, 0.0227], ["H", "2i", 0.2999, 0.9495, 0.4363], ["H", "2i", 0.332, -0.0245, 0.6876], ["H", "2i", 0.3676, 0.7421, 0.3176], ["H", "2i", 0.414, 0.8098, 0.8427], ["H", "2i", 0.5123, 0.4048, 0.2574]], "relaxed_in": "r²SCAN+rVV10", "starting_structure": "a measured one from the Crystallography Open Database"}, "values": {"gap_slope_with_pressure_meV_per_GPa": null, "gap_slope_with_log_volume_eV": null, "least_direct_gap_slope_with_log_volume_eV": 0.1, "log_moment_slope_with_log_volume": null, "hydrostatic_bulk_modulus_GPa": 19.9}, "ground_state": {"method": "r²SCAN+rVV10", "program": "dft", "energy_above_hull_meV_per_atom": 250, "band_gap_eV": 0.1, "magnetic_order": "ferromagnetic", "kind_of_order_is_decided_in_this_method": false}, "notes_on_the_results": {"notes": ["With 1% less and more volume (steps of 0.01 in ln V), and the shape and atoms relaxed, in the same magnetic order, the pressure changes by +0.21 and −0.19 GPa, which is a bulk modulus of 19.9 GPa. Each 1% of volume changes a by 0.09%, b by 0.12% and c by 0.34%, and the angles too.", "The r²SCAN+rVV10 gap changes by −1 meV when squeezed and by +5 meV when stretched. Those make no single slope. The squeezed side alone gives a dE/d ln V of 0.05 eV and the stretched side 0.47, and neither counts as a result.", "The least direct gap changes by −1 meV when squeezed and by +1 meV when stretched, so its dE/d ln V is 0.10 eV and its dE/dP is −4.8 meV per GPa.", "The moments are too weak for a slope, at 0.017 μB per atom. From the squeezed cell to the stretched one, the integral of the spin density's size is 0.017, 0.017 and 0.017 μB per atom.", "A slope of under 1 eV in the volume is within the method's error, so even its sign is unsure.", "The remaining notes are on the crystal's structure and ground state.", "Its volume ends 10% smaller than in the measured structure from which it began. The calculation leaves out thermal and zero-point expansion.", "An atom of Co has a shortest bond of 1.90 Å, against 2.07 in the starting structure. So it may have ended in a lower spin state than the real crystal's, and then the structure, moments and gap aren't the real one's.", "In r²SCAN+rVV10, a gap as narrow as this crystal's is often half the real one, or less."]}, "run_times": {"this_property": ["r²SCAN+rVV10 relaxation in a fixed cell, 11 runs (73 atoms, 72 k-points, spin-polarised): from 92 s (1 step) to 7.8 min (9 steps) on 16 vCPUs (AMD EPYC), summing to 53 min.", "r²SCAN+rVV10 single point with band energies, 2 runs (73 atoms, 72 k-points, spin-polarised): 2.7 min (bands at 156 k-points) and 3.0 min (bands at 158 k-points) on 16 vCPUs (AMD EPYC).", "Together these used 16 vCPU-hours."]}}